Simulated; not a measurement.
{"formula": "Mn2TeS6", "space_group": "C2/m", "property": "relaxed structure and formation energy", "method": {"name": "r²SCAN+rVV10", "program": "dft", "known_error": "On layered crystals in our tests, it missed measured formation enthalpies by 0.08 eV per atom and volumes by 1.9% on average. Its competing phases and elements may have used any of our builds. Put on one zero, their energies agreed within 0.13 meV per atom in nine of ten, but about one magnetic run in fifty ended in another state."}, "notes": ["A learned potential took the relaxation's first steps, and DFT finished it. No distortion of lower symmetry was looked for, except any that an order of spins or orbitals brings, so the crystal may be unstable against one.", "The values with spin–orbit coupling rest on a further run, with no atom moved and the spins started along c. All the others leave it out.", "The hull is built from a list of measured and predicted phases of these elements, in the same method. Most of those were relaxed by a learned potential and then loosely by DFT, which in a few left the potential's cell as it was.", "In our tests the cohesive energies of 22 transition metals missed by 0.4 eV per atom on average, and a compound carries its elements' errors in proportion.", "A label such as S1 counts that element's sites, in the structure's order.", "Our list of phases has no other structure of this formula, so none was compared.", "Its gap is called direct or indirect in the zone of the magnetic cell, which is twice as large as the crystal's primitive cell and folds its bands.", "r²SCAN+rVV10 can choose the wrong magnetic order, or give one to a crystal that really has none."], "caution": "Some of these results are doubtful; see the notes after them.", "values": {"formation_energy_eV_per_atom": -0.469, "energy_above_hull_meV_per_atom": 64, "cohesive_energy_eV_per_atom": 3.57, "band_gap_eV": 0.22, "gap_is_direct": false, "least_direct_gap_eV": 0.55, "density_g_per_cm3": 3.84, "volume_Å3_per_atom": 20.66, "magnetic_order": "antiferromagnetic", "kind_of_order_is_decided_in_this_method": true, "net_moment_μB_per_formula_unit": 0.0, "formation_energy_with_spin_orbit_eV_per_atom": -0.465, "band_gap_with_spin_orbit_eV": 0.21, "dimensions_of_bonding": 2, "is_polar": false, "nearest_neighbours_Å": {"Mn–S": 2.32, "Te–S": 2.61}, "neighbours": {"Mn": "6 S (1 at 2.32, 3 at 2.36 and 2 at 2.38 Å) [MnS₆ octahedron, angles 85 to 95°]", "Te": "6 S (4 at 2.61 and 2 at 2.62 Å) [TeS₆ octahedron, angles 82 to 98°]", "S1": "2 Mn at 2.38 Å (94° apart) and 1 Te at 2.62 Å", "S2": "3 Mn (1 at 2.32 and 2 at 2.36 Å)", "S3": "1 Mn at 2.36 Å and 2 Te at 2.61 Å"}, "shortest_distances_of_other_pairs_Å": {"Mn–Mn": 3.39}, "lowest_mixture_of_other_formulas": [{"formula": "MnS2", "space_group": "P-3m1", "share_of_atoms": 0.667, "formation_energy_eV_per_atom": -0.8, "structure_is_by_analogy": true}, {"formula": "S", "share_of_atoms": 0.222}, {"formula": "Te", "share_of_atoms": 0.111}], "energy_above_that_mixture_meV_per_atom": 64}, "structure": {"cell": {"a": 15.129, "b": 3.488, "c": 7.239, "beta": 103.17}, "sites": [["Mn", "4i", 0.3295, 0, 0.6572], ["Te", "2a", 0, 0, 0], ["S", "4i", 0.1771, 0, 0.1234], ["S", "4i", 0.1724, 0, 0.5632], ["S", "4i", 0.4899, 0, 0.727]], "relaxed_in": "r²SCAN+rVV10", "before_relaxation": {"source": "a calculated one from the Alexandria database", "space_group": "C2/m", "cell": {"a": 16.232, "b": 3.498, "c": 7.715, "beta": 109.17}, "sites": [["Mn", "4i", 0.329, 0, 0.6579], ["Te", "2a", 0, 0, 0], ["S", "4i", 0.1717, 0, 0.132], ["S", "4i", 0.1781, 0, 0.5522], ["S", "4i", 0.4835, 0, 0.7368]]}}, "notes_on_the_results": {"notes": ["Through its 6 S, Mn shares edges with 4 Mn and 2 Te. Through its 6 S, Te shares edges with 4 Mn and 2 Te.", "The strongest bonds, judged by their lengths, form layers, and the shortest contact between those is S–S at 3.37 Å.", "The formation energy is relative to antiferromagnetic δ-Mn (lower in r²SCAN+rVV10 than its usual form), trigonal Te and orthorhombic S₈.", "Calculated moments can open a gap as narrow as this crystal's in one that is really a metal, as r²SCAN's do in TaSe₂, though a real gap may also be wider."]}, "run_times": {"relaxation_and_ground_state": ["The learned potential PET-OMat, first guess at the structure, which DFT may not use (9 atoms): 9 s on 4 vCPUs (AMD EPYC).", "r²SCAN+rVV10 single point (9 atoms, 60 k-points, spin-polarised): 13 s on 4 vCPUs (AMD EPYC).", "r²SCAN+rVV10 single point, 21 runs (spin-polarised, light settings): from 7 s (9 atoms, 288 k-points) to 19 s (18 atoms, 144 k-points) on 16 vCPUs (AMD EPYC), summing to 4.0 min.", "r²SCAN+rVV10 relaxation, 5 runs (spin-polarised): from 19 s (9 atoms, 576 k-points, 2 steps) to 26 s (18 atoms, 288 k-points, 2 steps) on 16 vCPUs (AMD EPYC), summing to 1.8 min.", "r²SCAN+rVV10 single point with band energies, 4 runs (18 atoms, spin-polarised): from 12 s (40 k-points, bands at 15 k-points) to 37 s (288 k-points, bands at 133 k-points) on 16 vCPUs (AMD EPYC), summing to 1.7 min.", "r²SCAN+rVV10+SOC single point with band energies (18 atoms, 40 k-points, bands at 15 k-points): 35 s on 16 vCPUs (AMD EPYC).", "Together these used 2.2 vCPU-hours."]}}